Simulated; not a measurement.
{"material": "amorphous Co₈₁P₁₉", "nominal_atomic_percent": {"Co": 81.0, "P": 19.0}, "how_its_cells_were_made": "The learned potential PET-OMat-S 1.0 cooled 4 melts of about 100 atoms (starting temperature 1500 to 1700 K) at 16 to 19 K/ps, with its pressure corrected to DFT's, to 45% of their starting temperature, and then to 300 K in a few ps. VASP, in r²SCAN at one k-point, with collinear spin from a ferromagnetic start, then relaxed each glass's atoms and volume at 0 K. So fast a quench leaves more disorder than a real glass has, and the composition may really crystallise or unmix.", "cell": "Number 4 of 4. One cell's values scatter about the glass's.", "atoms_in_the_cell": {"Co": 81, "P": 19}, "structure": {"method": "A learned potential's quench, relaxed in r²SCAN by VASP.", "cubic_cell_side_angstrom": 10.301, "positions_angstrom": {"Co": [[8.4, 7.19, 4.13], [0.67, 8.31, 1.41], [7.84, 5.27, 5.84], [4.46, 1.07, 7.6], [8.1, 3.18, 7.43], [4.29, 4.62, 5.12], [0.51, 6.21, 2.98], [7.74, 5.38, 8.31], [4.66, 2.24, 4.9], [0.96, 2.36, 6.28], [0.8, 5.97, 0.59], [0.9, 8.0, 9.03], [5.38, 5.35, 9.21], [7.22, 9.25, 3.13], [6.8, 1.56, 3.56], [3.32, 2.23, 0.88], [2.6, 9.61, 7.86], [2.66, 6.13, 9.35], [0.31, 3.97, 4.15], [8.46, 8.73, 0.84], [5.52, 1.3, 10.01], [6.97, 3.41, 9.64], [4.25, 7.07, 5.55], [9.09, 6.82, 9.66], [9.92, 4.22, 1.62], [5.86, 6.15, 6.88], [2.92, 0.77, 5.53], [8.81, 8.93, 6.01], [2.83, 8.61, 10.25], [5.75, 3.81, 7.01], [6.5, 3.71, 4.53], [1.63, 3.7, 0.13], [7.48, 5.46, 0.42], [5.91, 8.63, 1.1], [1.87, 0.28, 1.01], [3.69, 5.16, 7.37], [2.06, 4.49, 2.44], [9.71, 6.87, 7.1], [4.61, 3.48, 2.83], [9.76, 0.34, 1.77], [9.0, 6.57, 1.71], [0.16, 1.79, 10.23], [6.42, 8.13, 5.33], [1.16, 10.07, 3.37], [4.49, 9.25, 6.53], [7.35, 0.7, 1.3], [8.17, 1.15, 9.13], [0.47, 7.92, 4.88], [6.58, 1.7, 6.02], [2.16, 1.75, 8.64], [2.53, 2.94, 4.24], [3.39, 0.93, 2.99], [3.27, 2.89, 6.69], [1.94, 4.69, 5.8], [1.2, 2.25, 2.23], [3.63, 4.7, 0.68], [2.37, 6.41, 4.3], [7.03, 3.5, 2.01], [5.42, 6.08, 1.51], [0.66, 0.05, 5.71], [6.68, 7.47, 9.15], [2.79, 8.83, 4.77], [5.12, 10.21, 4.5], [0.31, 0.29, 8.18], [9.53, 4.16, 9.46], [8.4, 4.85, 3.45], [8.97, 2.38, 2.8], [4.95, 9.3, 9.08], [10.0, 4.43, 6.78], [9.08, 0.33, 4.14], [4.15, 7.41, 7.96], [4.63, 8.02, 3.25], [8.88, 0.99, 6.65], [6.1, 6.02, 4.07], [4.05, 3.3, 8.94], [1.7, 4.03, 8.11], [8.79, 8.93, 8.56], [2.84, 6.83, 1.66], [6.78, 9.85, 7.42], [8.61, 2.86, 5.13], [2.11, 7.08, 6.79]], "P": [[7.26, 10.18, 5.16], [8.53, 2.53, 0.61], [0.43, 1.73, 4.23], [7.02, 7.19, 2.39], [0.56, 5.81, 8.61], [5.28, 3.34, 0.68], [3.5, 0.44, 9.74], [2.7, 8.93, 2.32], [10.29, 9.73, 10.16], [9.96, 5.87, 5.09], [6.98, 9.71, 9.74], [7.6, 7.47, 7.14], [4.03, 5.63, 3.12], [6.39, 1.92, 8.13], [0.61, 8.69, 6.99], [9.58, 8.75, 3.1], [5.44, 0.17, 2.31], [4.54, 7.25, 10.21], [10.12, 2.46, 8.14]]}}, "density": {"method": "The volume that VASP's r²SCAN gave after the learned potential's quench.", "known_error": "Against 31 measured amorphous metals it was 3% high on average, and its root-mean-square error in a change was 9%.", "g_per_cm3": 8.15}}